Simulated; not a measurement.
{"formula": "Ba2Ag6In", "space_group": "P-3m1", "property": "optical response and colour of a metal", "method": {"name": "r²SCAN", "program": "dft", "known_error": "In our tests on 21 metals, its reflectance near 633 nm missed the measured one by 4 percentage points in the median, but by 19 to 28 in copper, TiN and AuAl₂, and in an earlier test by 38 in VN."}, "notes": ["The spectrum is that of independent particles, without local fields or spin–orbit coupling. The free electrons' damping isn't calculated, but taken as 0.1 eV. The transitions between bands are smeared by 0.1 eV, and their lifetimes, which would smooth peaks and dips, are left out.", "A reflectance is a flat surface's at normal incidence, and the colour is that of its mirror reflection in daylight. They and ε are means over polarisations. The film is free-standing and has that mean ε, and the sunlight is AM1.5G. The sphere is far smaller than the wavelength, and a value for a range is a mean over photon energy. The dip is the lowest clear local minimum from 390 to 750 nm, and its place is only rough.", "r²SCAN puts the filled d bands of Ag too high, so any transitions from them begin too low, in a true metal by some tenths of an eV.", "The lowest plasmon is taken as the first energy at which ε₁ rises through zero with an ε₂ under 2, or under 5 if that zero is sharp. The strongest peak of energy loss can lie far higher."], "structure": {"cell": {"a": 6.382, "c": 6.369}, "sites": [["Ba", "2d", "1/3", "2/3", 0.1514], ["Ag", "6i", 0.1807, 0.8193, 0.659], ["In", "1a", 0, 0, 0]], "relaxed_in": "r²SCAN", "starting_structure": "a calculated one from the Alexandria database"}, "values": {"unscreened_plasma_energy_of_free_electrons_eV": 4.15, "polarisation_of_plasmon_and_onset": "none, as they are those of the mean ε", "lowest_plasmon_eV": 7.93, "interband_onset_eV": null, "reflectance_percent": {"450 nm": 59, "550 nm": 66, "633 nm": 68, "650 nm": 67}, "permittivity_at_633_nm": {"ε1": -11, "ε2": 16}, "dip_in_reflectance": {"wavelength_nm": 460, "reflectance_percent": 58}, "interband_ε2": {"0.5 eV": 63, "0.75 eV": 40, "1 eV": 32, "1.25 eV": 26, "1.5 eV": 21, "2 eV": 15, "3 eV": 5.1, "5 eV": 4.0}, "plasmonic_quality_−ε1/ε2_at_633_nm": 0.66, "colour_CIELAB": {"L*": 85, "a*": 0, "b*": 6, "C*": 6}, "sunlight_absorbed_by_an_opaque_piece_percent": 33, "daylight_through_a_10_nm_film_percent": 34, "width_of_hyperbolic_range_eV": 0.0, "absorption_of_a_small_sphere_in_water_um2_per_um3": {"400 to 700 nm": 28, "700 to 1350 nm": 5.1}, "mean_interband_ε2_from_800_to_2500_nm": 34}, "ground_state": {"method": "r²SCAN", "program": "dft", "energy_above_hull_meV_per_atom": 57, "magnetic_order": "none"}, "notes_on_the_results": {"notes": ["The free electrons' plasma energy is 4.15 eV (4.1 across c and 4.2 along c). The mean ε₁ first rises through zero at 3.91 eV, but with an ε₂ of 3.4 that is too damped to count as a plasmon. With such a loss a zero counts only if its width is under a fifth of its energy, and this one's width is 3.26 eV. The lowest zero that is sharp, or has little loss, is the plasmon at 7.93 eV. By axis, the lowest plasmons are: 7.81 eV (a zero at 5.18 eV is too damped) across c and none under 8 eV (a zero at 3.75 eV is too damped) along c.", "Up to 8 eV, the mean ε₂ of the transitions between bands has a local peak of 4.4 at 5.6 eV. It is already over 1 at 0.3 eV, the lowest energy that is looked at, so no onset is given. A clear window, in which it stays under 1 just above the plasmon, is looked for only where the plasmon lies under 5 eV.", "At 633 nm, depending on the polarisation, it reflects 65% across c and 72% along c, a contrast of 7 points.", "Between 0.5 and 5 eV, a small sphere of it in water absorbs with its most prominent peak at 3.47 eV, where its cross-section for each volume is 125 μm² per μm³ and ε is −3.1 + 2.5i for the polarisation that absorbs most. The sphere's plasmon needs ε₁ near −3.5 and a small ε₂.", "From 3.76 eV to 5.17 eV, ε₁ is negative for one polarisation and positive for another, and that is the widest of several such stretches. But to count as hyperbolic it has to be larger in size than ε₂ in both, and no such range is 0.05 eV wide. Within that stretch it comes nearest at 3.85 eV, where ε is −0.46 + 3.1i across c and 0.46 + 3.3i along c."]}, "run_times": {"this_property": ["r²SCAN single point with independent-particle optics (9 atoms, 336 k-points, 148 bands, k·p interpolation between the k-points): 1.8 min on 4 vCPUs (AMD EPYC)."]}}